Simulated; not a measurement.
{"formula": "Ag3Ga5", "space_group": "Imm2", "property": "Bader charges", "method": {"name": "r²SCAN, with Bader's analysis of the density", "program": "our DFT code", "known_error": "In our tests on over 100 crystals, our DFT code's and VASP's mean charges of an element differed by 0.01 e in the median, and by about 0.3 e at most, in perchlorates, where our DFT code's match a calculation with all the electrons."}, "notes": ["Sites are numbered by element in the order of the structure's list, and are given only where an element's atoms differ by 0.05 e or more.", "A Bader charge is not an oxidation state: in a salt it's usually smaller, and in an alloy it also counts how the atoms share the space.", "Our own script averages the atoms' charges, and gives any maximum of the density on a bond between two like atoms of a non-metal or metalloid to those atoms.", "Electrons between the atoms, as in an electride, count as an atom's unless the density has a maximum there."], "values": {"mean_charges_e": {"Ag": -0.16, "Ga": 0.1}, "charges_of_unlike_sites_e": {"Ga1": 0.09, "Ga2": 0.14, "Ga3": 0.03, "Ga4": 0.04, "Ga5": 0.17}, "mean_basin_volumes_Å3": {"Ag": 18.5, "Ga": 17.4}}, "structure": {"cell": {"a": 2.876, "b": 4.49, "c": 22.066}, "sites": [["Ag", "2a", 0, 0, 0], ["Ag", "2a", 0, 0, 0.2955], ["Ag", "2b", 0, 0.5, 0.384], ["Ga", "2a", 0, 0, 0.5388], ["Ga", "2a", 0, 0, 0.7675], ["Ga", "2b", 0, 0.5, 0.1618], ["Ga", "2b", 0, 0.5, 0.6191], ["Ga", "2b", 0, 0.5, 0.9182]], "relaxed_in": "r²SCAN", "starting_structure": "a calculated one from the Alexandria database"}, "ground_state": {"method": "r²SCAN", "program": "our DFT code", "energy_above_hull_meV_per_atom": 98, "magnetic_order": "none"}, "run_times": {"this_property": ["Our DFT code, r²SCAN single point with Bader charges (8 atoms, 720 k-points): 89 s on 4 vCPUs (Intel Xeon)."]}}